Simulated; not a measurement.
{"formula": "SrCr2As2", "space_group": "I4/mmm", "property": "surface energy and work function", "of": {"face": "(1 0 3)", "termination": "Cr, with As at 0.43 Å beneath it as cut"}, "method": {"name": "r²SCAN on a slab", "program": "dft", "known_error": "In our r²SCAN tests on four faces of Fe and Ni, work functions were 0.25 to 1.0 eV too low, and Fe's mean surface energy matched measurement; other magnets' are untested."}, "notes": ["The slab was started in the crystal's magnetic order, and no other was tried at the face.", "The surface stress is rough: in our test on one face of a metal, it went from 0.8 to 1.9 N/m with the mesh and the thickness.", "The moments are sizes, for each element's outermost atoms, however deep those lie. Each is within a sphere whose radius is about 0.4 of its atom's shortest bond, so a change in that bond at the face changes the value by that alone.", "The cut breaks 11.2 Sr–As (3.33 Å), 5.6 Cr–As (2.52 Å) and 5.6 Cr–Cr (2.90 Å) bonds per nm², for the two new faces together.", "The slab is bare and stoichiometric. A learned potential (PET-OMat) chose its cut and starting positions, from which r²SCAN relaxed it. A reconstruction may have been missed, and no other thickness was tried.", "The remaining notes are on the crystal's structure and ground state.", "r²SCAN can give a metal moments that are too large, or that the real one lacks, and can choose the wrong order.", "r²SCAN's large moments on Cr made several metals' volumes over 5% too large in our tests."], "values": {"surface_energy_J_per_m2": 0.77, "work_function_eV": 3.78, "tensile_surface_stress_averaged_over_directions_N_per_m": 0.9, "outer_atoms_move_out_from_slab_middle_A": {"Cr": -0.14}, "moment_within_spheres_of_topmost_atoms_μB": {"Cr": 3.39}, "their_moment_within_spheres_in_the_crystal_μB": {"Cr": 3.14}}, "structure": {"cell": {"a": 4.099, "c": 12.428}, "sites": [["Sr", "2a", 0, 0, 0], ["Cr", "4d", 0, 0.5, 0.25], ["As", "4e", 0, 0, 0.3677]], "relaxed_in": "r²SCAN", "starting_structure": "a calculated one from the Materials Project", "slab": {"atoms": 40, "thickness_A": 11.7, "surface_cell": {"a": 4.1, "b": 17.48, "gamma": 90.0}}}, "ground_state": {"method": "r²SCAN", "program": "dft", "energy_above_hull_meV_per_atom": 0, "magnetic_order": "antiferromagnetic"}, "run_times": {"this_property": ["The learned potential PET-OMat, first guess at the structure, which DFT may not use (10 atoms): 11 s on 4 vCPUs (AMD EPYC).", "The learned potential PET-OMat, screening and relaxations of candidate slabs, 3 runs (at most 96 atoms): from 69 s (1 face) to 1.7 min (13 faces) on 16 vCPUs, summing to 4.1 min.", "r²SCAN relaxation in a fixed cell, 4 runs (spin-polarised, cell with vacuum): from 37 s (30 atoms, 27 k-points, 4 steps) to 3.0 min (30 atoms, 27 k-points, 5 steps) on 16 vCPUs (AMD EPYC), summing to 5.7 min.", "r²SCAN single point, 7 runs (spin-polarised): from 36 s (10 atoms, 1,190 k-points) to 2.9 min (30 atoms, 70 k-points, cell with vacuum) on 16 vCPUs (AMD EPYC), summing to 8.4 min.", "Together these used 4.8 vCPU-hours.", "These runs were for 4 cuts of its faces together."]}}